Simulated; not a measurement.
{"formula": "Sc2Ni3IrSi4", "space_group": "P-4m2", "property": "Mössbauer parameters", "of": {"nucleus": "193Ir"}, "method": {"name": "r²SCAN", "program": "dft", "known_error": "These runs use's own PAW data, which differ from the ground state's."}, "notes": ["Spin–orbit coupling is left out, which can move the gradients at and beside Ir. In our tests it moved some heavy elements' by next to nothing, and Bi's in Bi₂Se₃ by over half."], "values": {"sites": {"Ir": {"isomer_shift_mm_per_s": 0.52, "quadrupole_splitting_mm_per_s": -0.83, "Vzz_1e21_V_per_m2": -5.36, "asymmetry": 0, "Vzz_axis": "along c"}}}, "structure": {"cell": {"a": 3.815, "c": 9.635}, "sites": [["Sc", "2g", 0, 0.5, 0.2592], ["Ni", "1a", 0, 0, 0], ["Ni", "2g", 0, 0.5, 0.6278], ["Ir", "1b", 0.5, 0.5, 0], ["Si", "1c", 0.5, 0.5, 0.5], ["Si", "1d", 0, 0, 0.5], ["Si", "2g", 0, 0.5, 0.857]], "relaxed_in": "r²SCAN", "starting_structure": "a calculated one from the Alexandria database"}, "ground_state": {"method": "r²SCAN", "program": "dft", "energy_above_hull_meV_per_atom": 0, "magnetic_order": "none"}, "notes_on_the_results": {"notes": ["The parameters are for atoms at rest. Velocities are for the γ ray of 73 keV. The splitting has the sign of eQVzz, for the ground level's tabulated quadrupole moment Q of +751 mb (Stone, IAEA, INDC(NDS)-0833, 2021).", "By Löwdin's projections in the DFT code, Ir's d orbitals hold 8.13 electrons, and dxy + dx²−y² − (dxz + dyz)/2 − dz² is −0.04, with z along the axis of Vzz. These counts move charge from anions to cations, so they compare only between sites with like neighbours, and to about 0.03 electron. A positive imbalance makes Vzz more positive, but uneven p orbitals, which aren't counted, often outweigh it.", "The isomer shift is against Ir metal, from the density at the nucleus by a straight line that is fitted to the measured shifts of 7 sites. So few sites make the known error itself unsure, and five of them are complex ions, which we calculated in salts of our own choice."]}, "run_times": {"this_property": ["r²SCAN single point with electric field gradients (10 atoms, 2,700 k-points): 1.9 min on 4 vCPUs (Intel Xeon).", "r²SCAN single point with electric field gradients on a coarser k-mesh as a check (10 atoms, 1,352 k-points): 66 s on 4 vCPUs (Intel Xeon).", "r²SCAN single point (10 atoms, 648 k-points): 36 s on 4 vCPUs (AMD EPYC).", "Together these used 15 vCPU-minutes."]}}